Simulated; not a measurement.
{"material": "amorphous SiO₂/largely crystalline HfO₂ with an oxide layer of 50% Na and 50% Nb", "family": "dipole layers between amorphous silica and largely crystalline hafnia", "design": {"dopant": "Na", "codopant": "Nb", "share": 50}, "added_cations_1e14_per_cm2": {"Na": 3.63, "Nb": 3.63}, "method": "Learned potentials made this structure. NEP89 quenched the two films, and PET-MAD relaxed them, and then, with every mass set to 25 u, melted the middle of the stack at 5000 K, held it at 3200 K for 4.5 ps, cooled it to 1400 K in 9 ps and then to 100 K, and relaxed it. r²SCAN at 500 eV (PAW, Γ point, dipole correction) then relaxed it for up to 12 steps, towards 0.12 eV/Å. Atoms tagged 0 stayed where the potentials put them, and those tagged 2 moved as one body. The undoped stacks' and crystalline oxides' values were calculated beforehand in the DFT code, with the same PAW files. A threshold shift is the vacuum step of a blank, which is the same stack with a layer of HfO₂, less this stack's.", "check_against_measurements": "This method missed its check: for six elements, differences between mean shifts were 0.32 V off, where 0.25 was allowed and predicting no change gives 0.44. That supports a large change's direction, and not its size. The other quantities are unchecked. No measured shift was compared for Na. No measured shift was compared for Nb.", "limits": "There is no silicon channel, gate metal or fixed charge, and the layer was put at the interface by hand. The potentials have no explicit long-range electrostatics. PET-MAD's energies favour large dipoles more than r²SCAN's do, so it probably exaggerates differences between layers. The slab's free faces can set its gap. The melt's height is fixed by an assumed volume for each oxide, which the added thickness mostly repeats.", "note": "This is one small glass. Its step scatters from glass to glass by 0.6 to 1.2 V, depending on the layer, so only the mean of many is a prediction. A state's shares are as the DFT code divides it among the atoms, and another division would give other shares.", "zero_of_the_shifts": "The blank only adds HfO₂ to HfO₂, which should shift nothing, yet its vacuum step lies 0.26 ± 0.05 V from that of the stack with no layer, for an unknown cause. So the zero of these shifts is unsure by about that much, and those from the blank were mostly more negative than the measured ones.", "threshold_shift_of_all_cells_V": {"mean": -1.181, "standard_error": 0.086, "cells": 126, "mean_from_the_stack_with_no_layer": -0.92}, "r2SCAN": {"vacuum_step_hafnia_less_silica_eV": -0.651, "slab_gap_eV": 3.558, "highest_filled_state_shares": {"O": 0.95, "Si": 0.0, "Hf": 0.04, "Nb": 0.0, "Na": 0.0}, "lowest_empty_state_shares": {"O": 0.3, "Si": 0.0, "Hf": 0.02, "Nb": 0.67, "Na": 0.01}, "threshold_shift_V": -1.051, "largest_force_left_eV_per_angstrom": 0.113, "dopants": {"Na": {"effective_coordination_number": 3.34, "oxygen_bond_angstrom": 2.354, "share_of_its_oxygens_on_Si": 0.31, "share_of_its_oxygens_on_Hf": 0.69}, "Nb": {"effective_coordination_number": 4.93, "oxygen_bond_angstrom": 1.938, "share_of_its_oxygens_on_Si": 0.18, "share_of_its_oxygens_on_Hf": 0.65}}, "Si_O_Si_bridges": 44, "oxygens_on_one_Si": 8, "O_O_bonds": 0}, "structure_from_the_learned_potentials": {"cell_angstrom": [10.5, 10.5, 29.0], "elements": "O O O O O Si Si Si Si O Si Si O O O O O O O O Si Si O O Si Si O O O O Si O O Si Si O O Si O O Si Si Si Si O Si O O O O O O Si Si O O O Si O O O O O Si O O O O O Si O O Hf O Hf Hf Hf Hf O O O O O O O O O O O Hf O O O O O O O O O O O O O O Hf Hf Hf O O O O O Hf Hf Hf O O O O O Hf Hf Hf Hf Hf Hf O Hf O Hf Hf O O O O O Hf Hf O O Hf O O O O O O O O Nb Nb O O O Na Nb Na Na Nb O O O Na O", "tags": "01101001111001001110010101100011110000111111101110000111000000000011100122111121112121122122212112121221121221212121121212212222112211112122211211111111111111111111", "positions_angstrom": [[1.5, 6.109, 8.667], [0.132, 2.48, 11.153], [0.697, 10.322, 11.568], [9.453, 1.032, 5.34], [8.289, 6.957, 12.186], [4.208, 8.184, 6.345], [9.647, 2.476, 6.135], [8.914, 7.917, 13.385], [0.615, 8.707, 11.436], [4.013, 9.41, 10.847], [6.816, 4.158, 9.498], [3.072, 6.487, 8.534], [7.533, 4.379, 8.037], [6.758, 7.998, 17.859], [8.498, 3.562, 5.722], [2.8, 2.696, 7.659], [1.934, 1.311, 9.799], [9.465, 4.512, 12.293], [4.092, 7.206, 12.532], [9.347, 2.106, 7.698], [7.524, 4.675, 6.45], [8.836, 5.688, 11.327], [7.769, 8.031, 7.779], [10.167, 2.313, 13.647], [6.704, 9.218, 7.809], [0.148, 6.953, 9.052], [8.446, 7.287, 14.798], [3.265, 4.152, 5.575], [8.193, 6.123, 6.066], [9.105, 8.671, 5.539], [9.537, 2.856, 12.296], [5.607, 2.755, 12.032], [9.584, 0.604, 9.757], [8.917, 0.006, 14.924], [9.963, 10.041, 5.852], [0.976, 9.902, 5.332], [5.645, 8.907, 6.624], [2.952, 1.328, 8.524], [8.138, 2.087, 12.025], [3.31, 4.011, 11.902], [4.851, 4.214, 11.698], [3.563, 7.87, 11.198], [0.482, 1.044, 10.499], [6.746, 1.946, 11.224], [9.934, 5.982, 10.157], [2.338, 2.895, 6.103], [8.66, 9.551, 13.614], [3.72, 6.823, 9.979], [5.322, 4.485, 10.108], [3.351, 7.867, 7.698], [0.69, 3.065, 5.971], [9.98, 10.101, 7.474], [4.397, 5.188, 6.213], [5.091, 10.24, 9.961], [5.918, 9.099, 9.201], [6.114, 0.476, 10.987], [5.934, 4.643, 6.01], [2.359, 10.478, 5.947], [3.961, 5.355, 7.782], [3.424, 9.337, 5.525], [2.252, 0.192, 7.58], [2.692, 1.472, 5.353], [4.458, 0.77, 8.788], [8.807, 7.499, 6.672], [10.143, 7.243, 7.535], [4.354, 6.725, 5.598], [0.132, 8.353, 9.903], [7.631, 5.035, 10.553], [7.019, 2.564, 9.745], [9.003, 0.622, 8.255], [7.481, 0.161, 7.826], [2.004, 7.953, 11.52], [3.978, 4.972, 23.239], [5.128, 3.221, 23.664], [0.132, 10.214, 17.56], [8.365, 4.911, 19.592], [2.843, 8.577, 19.547], [6.858, 8.202, 15.827], [10.378, 3.23, 23.668], [1.508, 10.206, 20.057], [1.046, 4.523, 14.549], [9.846, 2.917, 16.556], [2.686, 3.228, 23.614], [1.645, 8.736, 17.846], [5.449, 4.972, 21.85], [0.266, 6.624, 16.244], [6.743, 6.609, 20.007], [5.448, 8.474, 21.847], [10.375, 10.23, 23.663], [7.902, 8.323, 19.504], [7.933, 10.228, 23.613], [7.975, 8.478, 21.656], [5.449, 1.475, 21.845], [7.157, 10.197, 19.995], [2.683, 10.225, 23.61], [3.806, 4.751, 15.374], [1.521, 6.789, 20.006], [2.727, 1.48, 21.655], [10.439, 0.272, 15.52], [2.726, 8.479, 21.651], [5.574, 9.905, 15.91], [5.125, 10.224, 23.66], [5.123, 6.722, 23.662], [9.523, 1.01, 18.548], [5.716, 6.132, 18.163], [1.314, 10.23, 22.137], [2.818, 1.223, 19.451], [7.976, 4.976, 21.658], [10.374, 6.727, 23.664], [10.173, 4.948, 18.375], [7.931, 6.731, 23.613], [5.539, 6.571, 16.152], [6.567, 3.224, 22.138], [7.833, 1.605, 19.558], [1.317, 3.231, 22.139], [1.458, 1.238, 17.896], [9.254, 6.767, 19.774], [7.978, 1.48, 21.657], [5.852, 7.865, 14.117], [7.935, 3.228, 23.615], [2.898, 5.197, 19.415], [3.976, 8.473, 23.236], [9.226, 8.477, 23.241], [0.258, 6.921, 18.327], [6.563, 6.724, 22.139], [9.229, 4.977, 23.242], [2.682, 6.729, 23.606], [3.981, 1.474, 23.239], [1.849, 3.73, 16.866], [0.189, 2.936, 18.369], [6.564, 10.226, 22.138], [0.198, 8.479, 21.851], [6.895, 1.524, 17.747], [6.819, 3.283, 20.058], [9.559, 8.679, 18.309], [1.859, 3.276, 19.772], [9.23, 1.479, 23.242], [0.76, 2.616, 15.256], [0.199, 1.483, 21.851], [2.727, 4.974, 21.653], [1.312, 6.728, 22.135], [9.319, 3.1, 19.828], [3.993, 10.121, 19.279], [0.197, 4.978, 21.849], [8.194, 9.79, 16.208], [5.466, 5.125, 12.972], [10.42, 8.019, 12.742], [4.352, 4.586, 18.184], [3.963, 2.039, 17.967], [1.853, 5.7, 15.821], [4.705, 6.409, 14.186], [5.336, 2.385, 15.512], [7.914, 1.296, 14.793], [4.1, 6.925, 19.376], [3.717, 2.156, 13.224], [3.721, 3.084, 16.454], [8.882, 5.05, 16.063], [1.464, 5.087, 12.218], [6.497, 1.033, 16.067], [7.366, 5.074, 17.883], [2.906, 7.044, 14.936], [2.152, 6.038, 17.742], [3.351, 9.128, 16.095], [2.714, 1.954, 15.237]]}, "structure_after_r2SCAN": {"cell_angstrom": [10.5, 10.5, 29.0], "elements": "O O O O O Si Si Si Si O Si Si O O O O O O O O Si Si O O Si Si O O O O Si O O Si Si O O Si O O Si Si Si Si O Si O O O O O O Si Si O O O Si O O O O O Si O O O O O Si O O Hf O Hf Hf Hf Hf O O O O O O O O O O O Hf O O O O O O O O O O O O O O Hf Hf Hf O O O O O Hf Hf Hf O O O O O Hf Hf Hf Hf Hf Hf O Hf O Hf Hf O O O O O Hf Hf O O Hf O O O O O O O O Nb Nb O O O Na Nb Na Na Nb O O O Na O", "tags": "01101001111001001110010101100011110000111111101110000111000000000011100122111121112121122122212112121221121221212121121212212222112211112122211211111111111111111111", "positions_angstrom": [[1.5, 6.109, 8.667], [0.131, 2.523, 11.039], [0.717, 10.337, 11.547], [9.453, 1.032, 5.34], [8.36, 6.991, 12.139], [4.208, 8.184, 6.345], [9.647, 2.476, 6.135], [9.012, 7.938, 13.326], [0.661, 8.721, 11.396], [4.043, 9.443, 10.836], [6.844, 4.148, 9.49], [3.072, 6.487, 8.534], [7.533, 4.379, 8.037], [6.988, 7.982, 17.702], [8.498, 3.562, 5.722], [2.8, 2.696, 7.659], [1.947, 1.305, 9.794], [9.456, 4.503, 12.263], [4.174, 7.246, 12.47], [9.347, 2.106, 7.698], [7.524, 4.675, 6.45], [8.841, 5.69, 11.303], [7.769, 8.031, 7.779], [10.328, 2.304, 13.533], [6.704, 9.218, 7.809], [0.148, 6.952, 9.049], [8.611, 7.314, 14.751], [3.265, 4.152, 5.575], [8.193, 6.123, 6.066], [9.105, 8.671, 5.539], [9.589, 2.855, 12.246], [5.685, 2.746, 11.976], [9.586, 0.585, 9.752], [9.076, 0.031, 14.824], [9.963, 10.041, 5.852], [0.976, 9.902, 5.332], [5.645, 8.907, 6.624], [2.952, 1.328, 8.524], [8.207, 2.047, 12.016], [3.369, 3.945, 11.855], [4.9, 4.185, 11.633], [3.614, 7.889, 11.155], [0.486, 1.052, 10.474], [6.829, 1.93, 11.196], [9.942, 5.959, 10.13], [2.338, 2.895, 6.103], [8.766, 9.569, 13.52], [3.765, 6.816, 9.954], [5.327, 4.418, 10.027], [3.351, 7.867, 7.698], [0.69, 3.065, 5.971], [9.98, 10.101, 7.474], [4.397, 5.188, 6.213], [5.12, 10.252, 9.949], [5.918, 9.088, 9.192], [6.182, 0.469, 10.941], [5.934, 4.643, 6.01], [2.359, 10.478, 5.947], [3.961, 5.355, 7.782], [3.424, 9.337, 5.525], [2.252, 0.192, 7.58], [2.692, 1.472, 5.353], [4.458, 0.77, 8.788], [8.807, 7.499, 6.672], [10.143, 7.243, 7.535], [4.354, 6.725, 5.598], [0.127, 8.356, 9.884], [7.606, 5.082, 10.538], [7.129, 2.566, 9.733], [9.003, 0.622, 8.255], [7.481, 0.161, 7.826], [2.052, 7.98, 11.424], [4.295, 4.96, 23.043], [5.445, 3.209, 23.467], [0.434, 10.203, 17.433], [8.639, 4.909, 19.397], [3.148, 8.562, 19.353], [6.986, 8.249, 15.692], [10.695, 3.218, 23.471], [1.804, 10.19, 19.848], [1.247, 4.505, 14.388], [10.093, 2.915, 16.423], [3.003, 3.216, 23.418], [1.925, 8.706, 17.662], [5.765, 4.96, 21.654], [0.472, 6.605, 16.081], [7.033, 6.583, 19.818], [5.764, 8.462, 21.651], [10.691, 10.217, 23.466], [8.172, 8.322, 19.311], [8.25, 10.216, 23.417], [8.292, 8.465, 21.46], [5.766, 1.463, 21.648], [7.439, 10.186, 19.809], [3.0, 10.213, 23.414], [4.019, 4.757, 15.2], [1.812, 6.789, 19.815], [3.044, 1.468, 21.459], [10.614, 0.235, 15.4], [3.042, 8.467, 21.454], [5.702, 9.927, 15.753], [5.442, 10.212, 23.464], [5.44, 6.71, 23.466], [9.81, 0.999, 18.395], [5.982, 6.111, 17.992], [1.63, 10.218, 21.941], [3.124, 1.212, 19.261], [8.293, 4.964, 21.462], [10.691, 6.714, 23.467], [10.454, 4.94, 18.222], [8.248, 6.718, 23.417], [5.687, 6.606, 16.018], [6.884, 3.212, 21.942], [8.107, 1.593, 19.368], [1.634, 3.218, 21.943], [1.747, 1.239, 17.723], [9.529, 6.77, 19.587], [8.295, 1.468, 21.46], [6.053, 7.839, 13.952], [8.252, 3.216, 23.418], [3.167, 5.18, 19.226], [4.293, 8.461, 23.04], [9.543, 8.465, 23.045], [0.517, 6.922, 18.162], [6.88, 6.712, 21.942], [9.546, 4.964, 23.046], [2.999, 6.717, 23.41], [4.298, 1.462, 23.042], [2.081, 3.725, 16.684], [0.458, 2.928, 18.22], [6.881, 10.213, 21.941], [0.514, 8.467, 21.655], [7.11, 1.539, 17.59], [7.092, 3.277, 19.862], [9.815, 8.688, 18.117], [2.146, 3.262, 19.596], [9.547, 1.467, 23.046], [0.979, 2.604, 15.105], [0.516, 1.471, 21.655], [3.044, 4.962, 21.457], [1.628, 6.716, 21.938], [9.581, 3.097, 19.656], [4.283, 10.107, 19.068], [0.514, 4.966, 21.653], [8.292, 9.843, 16.083], [5.562, 5.144, 12.816], [10.521, 8.001, 12.704], [4.596, 4.565, 17.974], [4.249, 2.038, 17.78], [2.05, 5.688, 15.664], [4.86, 6.415, 14.081], [5.531, 2.393, 15.311], [8.112, 1.345, 14.685], [4.377, 6.891, 19.196], [3.859, 2.028, 13.088], [3.955, 3.088, 16.281], [9.116, 5.06, 15.889], [1.505, 4.996, 12.068], [6.673, 1.036, 15.927], [7.63, 5.066, 17.684], [3.088, 7.063, 14.817], [2.394, 6.013, 17.56], [3.476, 9.196, 15.818], [2.915, 1.926, 15.088]]}, "run_times": ["melt and quench of 2 cells with the learned potential PET-MAD, 64 runs (164 atoms): 2,143 to 8,063 s each on 4 vCPUs (AMD EPYC, Intel Xeon).", "r²SCAN relaxation, 127 runs (164 atoms): 98 to 1,112 s each on 16 vCPUs (AMD EPYC, Intel Xeon).", "HSE06 single point, 3 runs (164 atoms): 463 to 929 s each on 16 vCPUs (AMD EPYC, Intel Xeon)."]}